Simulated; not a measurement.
{"formula": "Ti2Pd3Au4", "space_group": "C2/m", "property": "electric field gradients and quadrupole couplings", "method": {"name": "r²SCAN", "program": "our DFT code", "known_error": "These runs use's own PAW data, which differ from the ground state's."}, "notes": ["The gradients are for atoms at rest. Vzz is the tensor's principal value of largest size. A coupling is the size of eQVzz/h, for the isotope's tabulated quadrupole moment Q (Stone, IAEA, INDC(NDS)-0833, 2021). A site's number counts its element's sites in the structure's order.", "Spin–orbit coupling is left out, which can move the gradients at and beside Au. In our tests it moved some heavy elements' by next to nothing, and Bi's in Bi₂Se₃ by over half."], "caution": "Some of these results are doubtful; see the notes after them.", "structure": {"cell": {"a": 9.137, "b": 3.914, "c": 8.56, "beta": 110.24}, "sites": [["Ti", "4i", 0.3285, 0, 0.7667], ["Pd", "2a", 0, 0, 0], ["Pd", "4i", 0.325, 0, 0.4367], ["Au", "4i", 0.0028, 0, 0.3317], ["Au", "4i", 0.3341, 0, 0.1091]], "relaxed_in": "r²SCAN", "starting_structure": "a calculated one from the Alexandria database"}, "values": {"sites": {"Ti": {"Vzz_1e21_V_per_m2": -0.89, "asymmetry": 0.42, "isotope": "49Ti", "quadrupole_coupling_size_MHz": 5.3, "highest_NQR_line_MHz": 1.11}, "Pd1": {"Vzz_1e21_V_per_m2": -8.96, "asymmetry": 0.37, "isotope": "105Pd", "quadrupole_coupling_size_MHz": 143, "highest_NQR_line_MHz": 41.8}, "Pd2": {"Vzz_1e21_V_per_m2": -5.04, "asymmetry": 0.16, "isotope": "105Pd", "quadrupole_coupling_size_MHz": 80.4, "highest_NQR_line_MHz": 24.0}, "Au1": {"Vzz_1e21_V_per_m2": -4.46, "asymmetry": 0.61, "Vzz_axis": "at 27° to its shortest bond (to Pd)", "isotope": "197Au", "quadrupole_coupling_size_MHz": 59.0, "highest_NQR_line_MHz": 31.3}, "Au2": {"Vzz_1e21_V_per_m2": -4.73, "asymmetry": 0.26, "Vzz_axis": "along its bonds to Pd and Ti", "isotope": "197Au", "quadrupole_coupling_size_MHz": 62.6, "highest_NQR_line_MHz": 31.7}}}, "ground_state": {"method": "r²SCAN", "program": "our DFT code", "energy_above_hull_meV_per_atom": 3, "magnetic_order": "none"}, "notes_on_the_results": {"notes": ["By Löwdin's projections in our DFT code, Au1's d orbitals hold 9.64 electrons, and dxy + dx²−y² − (dxz + dyz)/2 − dz² is 0.00, with z along the axis of Vzz; Au2's d orbitals hold 9.63 electrons, and dxy + dx²−y² − (dxz + dyz)/2 − dz² is 0.00, with z along the axis of Vzz. These counts move charge from anions to cations, so they compare only between sites with like neighbours, and to about 0.03 electron. A positive imbalance makes Vzz more positive, but uneven p orbitals, which aren't counted, often outweigh it.", "The gradient at Pd1 and Pd2 is what is left of large parts that cancel. In our repeats of gradients over 0.3 × 10²¹ V/m² that passed our other checks, our DFT code's and VASP's sizes differed by over a quarter at 3 of 36 sites of Pd.", "The gradient at Au1 and Au2 is less sure than the known error says. Those of linear gold(I) were 11 to 38% too small, and those of square-planar gold(III) up to 1.9 mm/s off, most of all where the measured one is near zero.", "At Ti, Pd1 and Pd2, a coarser mesh of k-points may change the gradient by up to a quarter, or by 0.04 × 10²¹ V/m² where it is small."]}, "run_times": {"this_property": ["Our DFT code, r²SCAN single point with electric field gradients (9 atoms, 2,904 k-points): 67 s on 16 vCPUs (Intel Xeon).", "Our DFT code, r²SCAN single point with electric field gradients on a coarser k-mesh as a check (9 atoms, 1,512 k-points): 46 s on 16 vCPUs (Intel Xeon).", "Our DFT code, r²SCAN single point (9 atoms, 675 k-points): 19 s on 16 vCPUs (AMD EPYC).", "Together these used 35 vCPU-minutes."]}}